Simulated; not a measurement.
{"formula": "Ag2SbCl8", "space_group": "C2/m", "property": "orbital make-up of the electronic states", "method": {"name": "r²SCAN+rVV10, with Löwdin's projections of the states", "program": "our DFT code", "known_error": "In our tests on 61 crystals, our DFT code and VASP agreed within 0.05 eV on a centre and 1 point on a share nine times in ten, but another choice of orbitals often changes a share by 10 to 60% of itself, and typically moves a centre by 0.1 eV, or by 0.3 for an early metal's d and 0.7 for a metal's p."}, "notes": ["Our DFT code projects the states on free atoms' orbitals, made orthogonal by Löwdin's method, and our own script averages over energy, so counts and shares are approximate.", "A shell's centre is the mean energy of the middle 80% of its filled states, over all its element's atoms, and its marks are the means around their 10% and 90% points. Its count includes its share of the bonds, so a formally empty shell has one too.", "Energies are from the Fermi level, and states are counted down to −12 eV, or −17 for Sb 5s, Sb 5p and Cl 3p. A shell may have gaps between its marks, so its centre is a mean and needn't be a level. Weight in a distant band can pull a mark far out, and the centre too.", "Densities of states are of both spins, and are converged to about 5%, except beside narrow peaks and in dips. Those at the Fermi level are averaged over about 0.1 eV, so beside a steep edge they take in its tail.", "The rest of the states lies in shells that aren't named, such as most elements' outer s, or in no orbital, as between the atoms. Most metals' empty p shells aren't projected on, so their neighbours' counts and shares take in part of that weight.", "These states are calculated without spin–orbit coupling, which would split Sb 5p."], "caution": "The crystal's structure or ground state is in some doubt; see the notes after the results.", "structure": {"cell": {"a": 9.989, "b": 9.627, "c": 6.175, "beta": 105.05}, "sites": [["Ag", "4i", 0.3254, 0, 0.477], ["Sb", "2a", 0, 0, 0], ["Cl", "4i", 0.1516, 0, 0.7564], ["Cl", "4i", 0.4726, 0, 0.2063], ["Cl", "8j", 0.1422, 0.1776, 0.2269]], "relaxed_in": "r²SCAN+rVV10", "starting_structure": "a calculated one from the Alexandria database"}, "values": {"filled_shells": {"Ag 4d": {"electrons_per_atom": 9.7, "centre_eV": -2.83, "lower_mark_eV": -4.3, "upper_mark_eV": -1.1}, "Sb 5s": {"electrons_per_atom": 1.3, "centre_eV": -11.22, "lower_mark_eV": -16.7, "upper_mark_eV": -7.8}, "Sb 5p": {"electrons_per_atom": 2.1, "centre_eV": null, "lower_mark_eV": null, "upper_mark_eV": -4.6}, "Cl 3p": {"electrons_per_atom": 5.4, "centre_eV": -2.83, "lower_mark_eV": -5.2, "upper_mark_eV": -1.2}}, "states_at_the_fermi_level_per_eV_per_atom": 0.15, "mean_states_per_eV_per_atom_in_ranges_from_the_fermi_level": {"−1.5 to 0 eV": 0.65, "−0.3 to 0 eV": 0.15, "0 to 0.3 eV": 0.2, "0 to 1.5 eV": 0.18}, "shares_at_the_fermi_level_percent": {"Cl 3p": 67, "Ag 4d": 27, "Sb 5s": 2, "the rest": 4}, "states_at_the_fermi_level_per_eV_per_atom_of_its_element": {"Ag 4d": 0.22, "Sb 5s": 0.032, "Sb 5p": 0.008, "Cl 3p": 0.14}}, "ground_state": {"method": "r²SCAN+rVV10", "program": "our DFT code", "energy_above_hull_meV_per_atom": 79, "magnetic_order": "none"}, "notes_on_the_results": {"notes": ["Part of Sb 5p lies far down, among the s bands, which pull its lower mark down to −15.6 eV, and can pull its centre too, which comes out at −8.33 eV, so neither is given as a value.", "Within 1.5 eV of the Fermi level the density of states, per eV and atom and averaged over about 0.1 eV, is highest (1.70) at the lower end of that range. Unaveraged, it is under 0.002, as in a gap or a very light band, from about +0.50 to +0.85 eV.", "The remaining notes are on the crystal's structure and ground state.", "The ground state's Fermi level lies about 0.5 eV below a gap of about 0.4 eV, with 1 hole between them for every 11 atoms.", "By the formula's charges, there are holes on its Ag or its anions, which r²SCAN+rVV10 may spread too far. So the real crystal may have moments or a gap, as most other salts with such holes do in our calculations."]}, "run_times": {"this_property": ["Our DFT code, r²SCAN+rVV10 single point with density of states (11 atoms, 150 k-points, 1,100-point k-mesh for the density of states): 35 s on 16 vCPUs (Intel Xeon)."]}}